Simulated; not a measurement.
{"series": "SiSiSi* → Si2* + Si*, on the clean faces of conductors", "what_changes": "the face", "about": "These values are gathered from the members' own records, and the series may have further members that aren't given here. A pair of members is compared in the methods that have both. The methods disagree on it if two put it in opposite orders, each by more than any stated margin, and it's otherwise too close to tell if one is within that margin. Signs are counted likewise. A percentage is null where the mean size is within the margin. Agreement between methods doesn't show that they're right.", "quantities": [{"quantity": "the barrier, as the rise from the reactants to the highest of them, the top and the products, in eV", "methods_and_checks": ["Plane-wave PAW DFT. rev-vdW-DF2 made the structures and vibrations, from starts that learned potentials proposed, and r²SCAN+rVV10, optB88-vdW and RPBE are single points on those structures. optB88-vdW is close kin to rev-vdW-DF2, so their agreement shows little, and RPBE has no dispersion, so it binds large fragments too weakly. A star marks what is adsorbed. Each fragment is alone in its cell on a clean face, where a film that grows is crowded and rough. Energies are electronic, with no zero-point energy unless they say so. Against 15 barriers of small molecules on Ru, Rh, Ir and NiAl, derived from measurements (three are those of functionals that match molecular beams, one of them RPBE), the mean absolute error was 0.41 eV (46% of the mean size) in rev-vdW-DF2, 0.50 (55%) in r²SCAN+rVV10, 0.35 (39%) in optB88-vdW and 0.16 (18%) in RPBE. On average rev-vdW-DF2 put the 7 from the gas 0.56 eV (77%) too low, the 5 splittings on the surface 0.29 eV (31%) too low and the 3 recombinations 0.28 eV (22%) too high. In rev-vdW-DF2, 29 differences between them of over 0.2 eV (0.87 on average) were 58% off, and 86% had the right sign. So rev-vdW-DF2 missed our pass mark (0.2 eV and 25%, with differences under 50% off and 85% right in sign). RPBE met it. Trends between faces are barely tested. No measured case had a halogen, a precursor or a large ligand, or was on Mo or a silicide. No measured case had B, Si, P, a bare cluster or a C–C scission, and the error in an energy of formation grows with each atom."], "members": [{"member": "Ir(111)", "note": "SiSiSi* has Si and Si 2.86 Å apart, well beyond a single bond, so they're neighbours with at most a weak bond, and parting them may be no more than a hop. ", "rev-vdW-DF2": 0.42, "r²SCAN+rVV10": 0.42, "optB88-vdW": 0.4, "RPBE": 0.39}, {"member": "Ir(211)", "note": "SiSiSi* has Si and Si 2.89 Å apart, well beyond a single bond, so they're neighbours with at most a weak bond, and parting them may be no more than a hop. ", "rev-vdW-DF2": 0.51, "r²SCAN+rVV10": 0.66, "optB88-vdW": 0.43, "RPBE": 0.56}, {"member": "Mo(110)", "note": "On the lowest proposed path DFT found no saddle, and its start relaxed straight to the products. ", "rev-vdW-DF2": 0.53, "r²SCAN+rVV10": 0.62, "optB88-vdW": 0.47, "RPBE": 0.59}, {"member": "Mo(321)", "note": "SiSiSi* has Si and Si 2.88 Å apart, well beyond a single bond, so they're neighbours with at most a weak bond, and parting them may be no more than a hop. Si2* has Si and Si 2.65 Å apart, well beyond a single bond, so they're neighbours with at most a weak bond, and parting them may be no more than a hop.", "rev-vdW-DF2": 0.38, "r²SCAN+rVV10": 0.47, "optB88-vdW": 0.33, "RPBE": 0.39}, {"member": "Rh(111)", "note": "SiSiSi* has Si and Si 2.81 Å apart, well beyond a single bond, so they're neighbours with at most a weak bond, and parting them may be no more than a hop. Si2* has Si and Si 2.89 Å apart, well beyond a single bond, so they're neighbours with at most a weak bond, and parting them may be no more than a hop.", "rev-vdW-DF2": 0.12, "r²SCAN+rVV10": 0.17, "optB88-vdW": 0.09, "RPBE": 0.16}, {"member": "Rh(211)", "note": "SiSiSi* has Si and Si 2.84 Å apart, well beyond a single bond, so they're neighbours with at most a weak bond, and parting them may be no more than a hop. Si2* has Si and Si 2.91 Å apart, well beyond a single bond, so they're neighbours with at most a weak bond, and parting them may be no more than a hop. ", "rev-vdW-DF2": 0.5, "r²SCAN+rVV10": 0.63, "optB88-vdW": 0.42, "RPBE": 0.54}, {"member": "Ru(0001)", "note": "SiSiSi* has Si and Si 2.73 Å apart, well beyond a single bond, so they're neighbours with at most a weak bond, and parting them may be no more than a hop. Si2* has Si and Si 2.67 Å apart, well beyond a single bond, so they're neighbours with at most a weak bond, and parting them may be no more than a hop.", "rev-vdW-DF2": 0.18, "r²SCAN+rVV10": 0.12, "optB88-vdW": 0.17, "RPBE": 0.2}, {"member": "Ru(10-15)", "note": "SiSiSi* has Si and Si 2.82 Å apart, well beyond a single bond, so they're neighbours with at most a weak bond, and parting them may be no more than a hop. Si2* has Si and Si 2.87 Å apart, well beyond a single bond, so they're neighbours with at most a weak bond, and parting them may be no more than a hop. ", "rev-vdW-DF2": 0.99, "r²SCAN+rVV10": 1.05, "optB88-vdW": 0.9, "RPBE": 1.02}], "agreement": {"margin": 0.05, "all methods but RPBE": {"on_each_member's_sign": {"agree": 8, "disagree": 0}, "on_each_pair's_order": {"agree": 21, "disagree": 0, "too_close_to_tell": 7}}, "all methods": {"on_each_member's_sign": {"agree": 8, "disagree": 0}, "on_each_pair's_order": {"agree": 21, "disagree": 0, "too_close_to_tell": 7}}, "r²SCAN+rVV10 against rev-vdW-DF2": {"on_each_member's_sign": {"agree": 8, "disagree": 0}, "on_each_pair's_order": {"agree": 23, "disagree": 0, "too_close_to_tell": 5}, "mean_difference": 0.0638, "mean_absolute_difference_as_percent_of_the_mean_size": 17.4, "mean_absolute_difference_in_changes_between_members_as_percent_of_their_mean_size": 27.3}, "optB88-vdW against rev-vdW-DF2": {"on_each_member's_sign": {"agree": 8, "disagree": 0}, "on_each_pair's_order": {"agree": 22, "disagree": 0, "too_close_to_tell": 6}, "mean_difference": -0.0525, "mean_absolute_difference_as_percent_of_the_mean_size": 11.6, "mean_absolute_difference_in_changes_between_members_as_percent_of_their_mean_size": 12.3}, "RPBE against rev-vdW-DF2": {"on_each_member's_sign": {"agree": 8, "disagree": 0}, "on_each_pair's_order": {"agree": 23, "disagree": 0, "too_close_to_tell": 5}, "mean_difference": 0.0275, "mean_absolute_difference_as_percent_of_the_mean_size": 7.7, "mean_absolute_difference_in_changes_between_members_as_percent_of_their_mean_size": 10.8}}}, {"quantity": "the reaction's energy, in eV", "methods_and_checks": ["Plane-wave PAW DFT. rev-vdW-DF2 made the structures and vibrations, from starts that learned potentials proposed, and r²SCAN+rVV10, optB88-vdW and RPBE are single points on those structures. optB88-vdW is close kin to rev-vdW-DF2, so their agreement shows little, and RPBE has no dispersion, so it binds large fragments too weakly. A star marks what is adsorbed. Each fragment is alone in its cell on a clean face, where a film that grows is crowded and rough. Energies are electronic, with no zero-point energy unless they say so. Against 9 binding energies of H, O and small molecules on Ru, Rh and Ir, derived from measurements, the mean absolute error was 0.33 eV (29% of the mean size) in rev-vdW-DF2, 0.49 (43%) in r²SCAN+rVV10, 0.33 (29%) in optB88-vdW and 0.29 (25%) in RPBE. In rev-vdW-DF2, all of them were too strong. RPBE's error is mostly that of NH₃ and two alkanes, which it binds too weakly or not at all. In rev-vdW-DF2, 7 differences between them of over 0.2 eV (0.61 on average) were 25% off, and 100% had the right sign. So rev-vdW-DF2 missed our pass mark (0.2 eV and 25%, with differences under 50% off and 85% right in sign). Trends between faces are barely tested. No measured case had a halogen, a precursor or a large ligand, or was on Mo or a compound. No measured case had B, Si, P, a bare cluster or a C–C scission, and the error in an energy of formation grows with each atom."], "members": [{"member": "Ir(211)", "note": "SiSiSi* has Si and Si 2.89 Å apart, well beyond a single bond, so they're neighbours with at most a weak bond, and parting them may be no more than a hop.", "rev-vdW-DF2": 0.5, "r²SCAN+rVV10": 0.48, "optB88-vdW": 0.43, "RPBE": 0.54}, {"member": "Mo(110)", "rev-vdW-DF2": -0.18, "r²SCAN+rVV10": -0.2, "optB88-vdW": -0.22, "RPBE": -0.16}, {"member": "Mo(321)", "note": "SiSiSi* has Si and Si 2.88 Å apart, well beyond a single bond, so they're neighbours with at most a weak bond, and parting them may be no more than a hop. Si2* has Si and Si 2.65 Å apart, well beyond a single bond, so they're neighbours with at most a weak bond, and parting them may be no more than a hop.", "rev-vdW-DF2": -0.11, "r²SCAN+rVV10": -0.11, "optB88-vdW": -0.15, "RPBE": -0.1}, {"member": "Rh(111)", "note": "SiSiSi* has Si and Si 2.81 Å apart, well beyond a single bond, so they're neighbours with at most a weak bond, and parting them may be no more than a hop. Si2* has Si and Si 2.89 Å apart, well beyond a single bond, so they're neighbours with at most a weak bond, and parting them may be no more than a hop.", "rev-vdW-DF2": -0.12, "r²SCAN+rVV10": -0.15, "optB88-vdW": -0.14, "RPBE": -0.06}, {"member": "Rh(211)", "note": "SiSiSi* has Si and Si 2.84 Å apart, well beyond a single bond, so they're neighbours with at most a weak bond, and parting them may be no more than a hop. Si2* has Si and Si 2.91 Å apart, well beyond a single bond, so they're neighbours with at most a weak bond, and parting them may be no more than a hop.", "rev-vdW-DF2": -0.26, "r²SCAN+rVV10": -0.28, "optB88-vdW": -0.29, "RPBE": -0.23}, {"member": "Ru(0001)", "note": "SiSiSi* has Si and Si 2.73 Å apart, well beyond a single bond, so they're neighbours with at most a weak bond, and parting them may be no more than a hop. Si2* has Si and Si 2.67 Å apart, well beyond a single bond, so they're neighbours with at most a weak bond, and parting them may be no more than a hop.", "rev-vdW-DF2": -0.05, "r²SCAN+rVV10": -0.1, "optB88-vdW": -0.08, "RPBE": 0.0}, {"member": "Ru(10-15)", "note": "SiSiSi* has Si and Si 2.82 Å apart, well beyond a single bond, so they're neighbours with at most a weak bond, and parting them may be no more than a hop. Si2* has Si and Si 2.87 Å apart, well beyond a single bond, so they're neighbours with at most a weak bond, and parting them may be no more than a hop.", "rev-vdW-DF2": -0.2, "r²SCAN+rVV10": -0.23, "optB88-vdW": -0.22, "RPBE": -0.18}], "agreement": {"margin": 0.05, "all methods but RPBE": {"on_each_member's_sign": {"agree": 6, "disagree": 0, "too_close_to_tell": 1}, "on_each_pair's_order": {"agree": 15, "disagree": 0, "too_close_to_tell": 6}}, "all methods": {"on_each_member's_sign": {"agree": 6, "disagree": 0, "too_close_to_tell": 1}, "on_each_pair's_order": {"agree": 15, "disagree": 0, "too_close_to_tell": 6}}, "r²SCAN+rVV10 against rev-vdW-DF2": {"on_each_member's_sign": {"agree": 6, "disagree": 0, "too_close_to_tell": 1}, "on_each_pair's_order": {"agree": 15, "disagree": 0, "too_close_to_tell": 6}, "mean_difference": -0.0243, "mean_absolute_difference_as_percent_of_the_mean_size": 12.0, "mean_absolute_difference_in_changes_between_members_as_percent_of_their_mean_size": 6.8}, "optB88-vdW against rev-vdW-DF2": {"on_each_member's_sign": {"agree": 6, "disagree": 0, "too_close_to_tell": 1}, "on_each_pair's_order": {"agree": 19, "disagree": 0, "too_close_to_tell": 2}, "mean_difference": -0.0357, "mean_absolute_difference_as_percent_of_the_mean_size": 17.6, "mean_absolute_difference_in_changes_between_members_as_percent_of_their_mean_size": 7.5}, "RPBE against rev-vdW-DF2": {"on_each_member's_sign": {"agree": 6, "disagree": 0, "too_close_to_tell": 1}, "on_each_pair's_order": {"agree": 18, "disagree": 0, "too_close_to_tell": 3}, "mean_difference": 0.0329, "mean_absolute_difference_as_percent_of_the_mean_size": 16.2, "mean_absolute_difference_in_changes_between_members_as_percent_of_their_mean_size": 8.7}}}]}